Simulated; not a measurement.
{"material": "amorphous LaAlO₃", "defect": "interstitial H", "method": "These results are calculated by density functional theory, in the hybrid HSE06 unless a key names another functional. The film is modelled by 6 periodic cells, with no surface, which were chosen from 8 for a low energy and a wide gap. First the learned potential PET-MAD-S 1.6 quenched them from the melt at about 60 K/ps, with springs to keep hot anions from pairing. r²SCAN then aged each by keeping whichever of over 100 local disturbances lowered it, and r²SCAN+rVV10 relaxed it to zero stress. Plain r²SCAN then relaxed its atoms once more. Each site is a random hollow of a cell. The film only relaxes about the defect, and isn't melted or annealed with it, so an impurity that was there during growth may be bonded otherwise. The search can move the defect by a bond or more, and to another place at each charge. Our plane-wave PAW DFT code relaxed each charge at fixed volume and spin, first in r²SCAN (500 eV) from distorted starts and from the neighbouring charges' structures, and then in HSE06 (450 eV) from the best of those, at the k-point (¼, ¼, ¼), with Γ too for the band edges. Spin–orbit coupling and zero-point motion are left out. Charged cells have Kumagai and Oba's correction, and vertical levels that of Gake et al., both in our own code, with the film's dielectric constants from perturbation theory in r²SCAN, at Γ in one to three of its cells.", "known_error": "In our tests, mostly on vacancies, H and main-group guests in oxides and nitrides, a site's thermodynamic level in HSE06 moved by 0.05 eV in VASP at the same structures (root mean square), by 0.2 in a cell four times as large, and by 0.2 with 60% more starts, which moved a mean of six sites by 0.1. Most hardly moved, and a few by 1 eV or more. Those starts moved HSE06's vertical levels by 0.4 eV, and formation energies in both HSE06 and r²SCAN by 0.2, apart from two sites in Si₃N₄. Where we compared them, HSE06's gaps of such cells lay from about 1.5 eV under measured ones (SiO₂ and AlN) to about 1 over (Nb₂O₅), so whether a level near an edge is in a real film's gap isn't settled.", "check_against_measurements": "In HSE06, eleven vertical levels in amorphous oxides were 0.9 eV from measured absorption, photoemission and detrapping energies (root mean square), which misses our bar of 0.6, though an absorption also has the attraction that these leave out. The error in a change was 1.2 eV, against 2.1 for predicting none. HSE06's thermodynamic levels in two silicate glasses failed against redox potentials in melts: under 80% of pairs were in order, and changes were worse than predicting none. A melt compensates each charge and these cells don't, and the errors follow the defect's charge, by about 1 eV for each unit.", "definitions": "A level is the Fermi level at which two relaxed charges are equal in energy, whatever barrier lies between them. A vertical level keeps the atoms of its first charge, and has no attraction between electron and hole. Each method's edges are its own highest filled and lowest empty levels of the same cell with nothing added. They can be tail states, and they and the film's own traps can lie on the miscoordinated atoms that a fast quench leaves. U is the level at which a charge gains an electron less that at which it loses one. It is given only at sites where every carrier is on or beside the defect, so its mean needn't be the difference of the mean levels. A carrier counts as spread if under about half of it lies in a sphere of 15 atoms' volume. So small a cell can't hold a shallow, hydrogen-like state. A state with no unpaired electron is spin-restricted. Each method has its own state of each charge, which is the lowest that it found, except that one with a spread carrier has to be 0.7 eV lower to count, and one with a carrier trapped elsewhere 0.5 eV. Charges that weren't tried can be lower, as the film itself can trap further carriers. A bond is any contact within 0.45 Å of the covalent radii's sum that no third atom bridges at over 80°. Formation energies have the Fermi level at the method's own valence edge, and exchange atoms with H₂ molecules. They leave out what the glass itself gained, where undoing the defect shows a gain. An atom's spin or share is that in its Voronoi cell.", "charges_tried": ["+1", "0", "−1"], "site": "4 of 6", "place_angstrom": [8.6, 3.07, 8.09], "the_host_cells_atoms_by_number_of_bonds_in_r2scan": {"Al": {"4": 18, "5": 3}, "La": {"5": 1, "6": 6, "7": 10, "8": 4}, "O": {"3": 24, "4": 37, "5": 2}}, "structure_before_relaxing_made_from_the_r2scan_host": {"lattice_angstrom": [[11.902, 0.351, 0.035], [0.346, 11.219, -0.423], [0.026, -0.409, 11.36]], "positions_angstrom": {"Al1": [9.3, 8.89, 8.03], "Al2": [11.75, 7.16, 7.25], "Al3": [11.86, 4.49, 6.2], "Al4": [4.35, 1.67, 6.8], "Al5": [8.43, 8.56, 0.82], "Al6": [2.98, 4.96, 9.39], "Al7": [7.0, 9.37, 9.69], "Al8": [3.85, 4.18, 2.3], "Al9": [6.9, 2.57, 5.66], "Al10": [3.5, 7.81, 3.26], "Al11": [11.81, 8.93, 9.89], "Al12": [4.44, 10.61, 8.64], "Al13": [4.52, 2.49, 10.44], "Al14": [7.47, 3.2, 0.11], "Al15": [6.92, 3.77, 2.6], "Al16": [9.24, 3.97, 4.76], "Al17": [11.14, 1.96, 3.05], "Al18": [2.06, 10.48, 10.51], "Al19": [3.44, 1.39, 0.8], "Al20": [4.9, 1.44, 3.65], "Al21": [9.99, 2.93, 9.36], "La22": [5.13, 9.78, 1.43], "La23": [1.77, 1.89, 4.65], "La24": [2.36, 7.33, 0.39], "La25": [8.06, 5.72, 7.54], "La26": [3.8, 4.68, 5.91], "La27": [9.76, 8.42, 4.97], "La28": [6.03, 10.13, 5.41], "La29": [9.62, 0.05, 11.1], "La30": [11.67, 9.86, 2.2], "La31": [1.97, 9.15, 6.77], "La32": [8.18, 0.57, 3.15], "La33": [9.5, 5.98, 2.02], "La34": [11.05, 5.88, 10.09], "La35": [6.25, 5.96, 11.46], "La36": [5.01, 7.25, 8.21], "La37": [10.38, 0.74, 6.16], "La38": [7.34, 1.38, 8.5], "La39": [1.22, 1.65, 8.37], "La40": [0.93, 6.02, 3.69], "La41": [6.2, 6.78, 4.0], "La42": [1.05, 3.59, 0.58], "O43": [6.67, 6.02, 9.24], "O44": [5.27, 9.36, 9.53], "O45": [6.36, 11.12, 3.05], "O46": [8.87, 2.27, 10.58], "O47": [7.46, 8.31, 5.11], "O48": [4.96, 0.54, 7.99], "O49": [7.23, 2.28, 1.58], "O50": [0.37, 2.91, 2.79], "O51": [3.19, 5.73, 7.82], "O52": [6.2, 2.88, 10.28], "O53": [7.64, 4.69, 0.99], "O54": [12.26, 10.57, 10.26], "O55": [4.11, 6.01, 10.33], "O56": [9.74, 10.0, 6.77], "O57": [2.66, 10.66, 8.82], "O58": [8.08, 4.72, 3.63], "O59": [3.86, 3.14, 0.79], "O60": [9.28, 10.05, 1.13], "O61": [11.23, 5.34, 0.81], "O62": [9.39, 4.5, 8.97], "O63": [1.52, 5.15, 10.35], "O64": [2.8, 2.41, 6.84], "O65": [12.05, 8.43, -0.02], "O66": [2.43, 5.17, 1.93], "O67": [9.97, 7.36, 7.38], "O68": [11.64, 3.03, 9.91], "O69": [3.3, 3.22, 9.47], "O70": [9.7, 1.56, 8.29], "O71": [3.51, 6.43, 4.32], "O72": [8.2, 3.64, 6.13], "O73": [6.38, 2.58, 3.97], "O74": [10.9, 7.7, 3.02], "O75": [7.8, 10.93, 9.62], "O76": [3.91, 0.74, 2.31], "O77": [11.94, 5.48, 7.62], "O78": [9.17, 7.18, 0.04], "O79": [2.93, 9.75, 0.13], "O80": [1.45, 4.36, 5.23], "O81": [5.48, 4.82, 2.44], "O82": [4.25, 0.88, 5.23], "O83": [11.83, 2.78, 6.47], "O84": [4.68, 8.94, 3.89], "O85": [0.63, 7.84, 8.44], "O86": [10.08, 10.42, 3.91], "O87": [5.85, 6.05, 6.28], "O88": [10.1, 9.11, 9.56], "O89": [4.31, 0.71, 10.6], "O90": [1.86, 8.15, 2.77], "O91": [4.45, 7.54, 1.73], "O92": [7.6, 8.51, 8.27], "O93": [3.75, 3.02, 3.64], "O94": [6.97, 8.97, -0.08], "O95": [0.71, -0.14, 6.87], "O96": [4.27, 9.36, 7.08], "O97": [5.56, 2.94, 6.74], "O98": [7.63, 7.64, 2.16], "O99": [1.78, 1.26, 0.33], "O100": [10.35, 1.06, 1.81], "O101": [12.06, 0.73, 3.94], "O102": [12.3, 7.82, 5.73], "O103": [7.41, 0.93, 6.06], "O104": [10.54, 5.09, 5.1], "O105": [9.74, 2.4, 4.11], "H106": [8.6, 3.07, 8.09]}}, "gap_in_hse06_ev": 5.37, "gap_in_r2scan_ev": 4.31, "levels": [{"charges": "+1/0", "above_valence_edge_in_hse06_ev": 4.68, "below_conduction_edge_in_hse06_ev": 0.69, "above_valence_edge_in_r2scan_ev": 3.92, "notes_on_hse06": ["Here a carrier lies mainly on the film's atoms beyond the defect's first neighbours at charge 0, in a trap that the film has anyway or that the defect made."]}, {"charges": "0/−1", "above_valence_edge_in_hse06_ev": 3.76, "below_conduction_edge_in_hse06_ev": 1.61, "above_valence_edge_in_r2scan_ev": 2.87, "notes_on_hse06": ["Here a carrier lies mainly on the film's atoms beyond the defect's first neighbours at charge 0, in a trap that the film has anyway or that the defect made."]}, {"charges": "+1/−1", "above_valence_edge_in_hse06_ev": 4.22, "below_conduction_edge_in_hse06_ev": 1.15, "above_valence_edge_in_r2scan_ev": 3.39}], "vertical_levels": [{"from_charge": "−1", "to_charge": "0", "above_valence_edge_in_hse06_ev": 0.65, "below_conduction_edge_in_hse06_ev": 4.72}], "gained_by_the_glass_itself_in_r2scan_ev": 0.02, "states_in_hse06": [{"charge": "+1", "unpaired_electrons": 0, "carriers": "on or beside the defect", "lowest_of_the_charges_tried_at_fermi_levels": "below 4.22 eV", "formation_energy_in_hse06_ev": -3.76, "formation_energy_in_r2scan_ev": -2.86, "correction_included_in_hse06_ev": 0.1, "bonds_of_the_added_H": "O at 0.97 Å", "other_minima": [{"uncorrected_energy_over_this_in_hse06_ev": 0.38, "unpaired_electrons": 0}], "unpaired_electrons_tried_in_either_method": [0], "starts": {"HSE06": 3, "r²SCAN": 31}, "largest_force_ev_per_angstrom": 0.038, "relaxed_positions_of_atoms_that_moved_over_0.15_angstrom": {"Al1": [9.18, 8.86, 8.15], "Al7": [6.94, 9.2, 9.75], "Al10": [3.53, 7.67, 3.2], "Al12": [4.53, 10.87, 8.92], "Al13": [4.51, 2.61, 10.54], "La25": [8.18, 5.64, 7.48], "La28": [5.85, 10.05, 5.33], "La35": [6.15, 5.89, 11.64], "La37": [10.54, 0.79, 6.08], "La38": [7.65, 0.88, 8.24], "O43": [6.61, 5.55, 9.21], "O44": [5.27, 9.37, 9.36], "O46": [8.8, 2.12, 10.45], "O52": [6.14, 3.11, 10.38], "O56": [9.26, 10.16, 6.98], "O60": [9.12, 10.03, 1.19], "O70": [9.84, 1.64, 8.15], "O71": [3.69, 6.27, 4.22], "O75": [7.85, 10.67, 9.6], "O84": [4.67, 8.88, 3.73], "O89": [4.41, 0.81, 10.72], "O92": [7.58, 8.14, 8.49], "O94": [6.81, 8.85, -0.03], "O96": [4.22, 8.88, 6.68], "O100": [10.4, 0.9, 1.86], "O103": [7.43, 0.93, 5.89], "H106": [6.34, 4.62, 9.31]}}, {"charge": "0", "unpaired_electrons": 1, "carriers": "some trapped elsewhere in the film", "formation_energy_in_hse06_ev": 0.93, "formation_energy_in_r2scan_ev": 1.06, "bonds_of_the_added_H": "O at 0.97 Å", "atoms_with_most_spin": [{"atom": "La41", "spin": 0.21, "from_the_added_atom_angstrom": 5.6, "bonds": "O at 2.29, O at 2.38, O at 2.43, O at 2.69, O at 2.75, O at 2.76, O at 2.82 Å"}, {"atom": "La27", "spin": 0.21, "from_the_added_atom_angstrom": 6.6, "bonds": "O at 2.27, O at 2.30, O at 2.39, O at 2.54, O at 2.63, O at 2.86 Å"}, {"atom": "La25", "spin": 0.14, "from_the_added_atom_angstrom": 2.8, "bonds": "O at 2.29, O at 2.37, O at 2.42, O at 2.54, O at 2.54, O at 2.79 Å"}], "other_minima": [{"uncorrected_energy_over_this_in_hse06_ev": 0.34, "unpaired_electrons": 1}, {"uncorrected_energy_over_this_in_hse06_ev": 1.43, "unpaired_electrons": 1, "carriers": "on or beside the defect"}], "unpaired_electrons_tried_in_either_method": [1], "starts": {"HSE06": 3, "r²SCAN": 30}, "largest_force_ev_per_angstrom": 0.019, "relaxed_positions_of_atoms_that_moved_over_0.15_angstrom": {"Al1": [9.19, 8.86, 8.18], "Al7": [6.93, 9.24, 9.74], "Al8": [3.86, 4.45, 2.52], "Al10": [3.6, 7.53, 3.13], "Al12": [4.53, 10.92, 8.96], "Al13": [4.49, 2.65, 10.6], "Al15": [6.99, 3.7, 2.47], "Al19": [3.4, 1.51, 0.92], "La25": [8.18, 5.66, 7.43], "La27": [9.64, 8.46, 5.06], "La28": [5.73, 10.04, 5.32], "La29": [9.55, -0.03, 11.23], "La35": [6.17, 5.87, 11.63], "La37": [10.57, 0.77, 6.06], "La38": [7.68, 0.87, 8.21], "La41": [6.44, 6.69, 4.1], "O43": [6.61, 5.56, 9.2], "O44": [5.25, 9.41, 9.35], "O46": [8.8, 2.11, 10.38], "O47": [7.37, 8.57, 5.03], "O49": [7.33, 2.21, 1.47], "O52": [6.12, 3.13, 10.39], "O53": [7.78, 4.65, 0.9], "O56": [9.3, 10.17, 7.03], "O57": [2.78, 10.75, 8.86], "O58": [8.17, 4.55, 3.49], "O59": [3.78, 3.24, 0.92], "O60": [9.1, 10.04, 1.2], "O61": [11.32, 5.48, 0.92], "O65": [12.05, 8.56, 0.09], "O70": [9.85, 1.69, 8.08], "O71": [3.84, 5.99, 3.95], "O75": [7.83, 10.7, 9.61], "O76": [3.79, 0.79, 2.41], "O81": [5.59, 4.81, 2.27], "O83": [11.97, 2.78, 6.39], "O84": [4.68, 8.77, 3.72], "O89": [4.4, 0.84, 10.77], "O90": [1.92, 7.97, 2.82], "O91": [4.41, 7.46, 1.54], "O92": [7.58, 8.17, 8.49], "O94": [6.8, 8.87, -0.04], "O96": [4.15, 8.82, 6.68], "O100": [10.43, 0.89, 1.87], "O103": [7.48, 0.94, 5.85], "O104": [10.66, 5.0, 4.99], "H106": [6.35, 4.63, 9.3]}}, {"charge": "−1", "unpaired_electrons": 0, "lowest_of_the_charges_tried_at_fermi_levels": "above 4.22 eV", "formation_energy_in_hse06_ev": 4.69, "formation_energy_in_r2scan_ev": 3.93, "correction_included_in_hse06_ev": 0.1, "bonds_of_the_added_H": "La at 2.12, La at 2.20 Å", "other_minima": [{"uncorrected_energy_over_this_in_hse06_ev": 0.11, "unpaired_electrons": 0}, {"uncorrected_energy_over_this_in_hse06_ev": 1.6, "unpaired_electrons": 0, "carriers": "some trapped elsewhere in the film"}], "unpaired_electrons_tried_in_either_method": [0], "starts": {"HSE06": 3, "r²SCAN": 24}, "largest_force_ev_per_angstrom": 0.039, "relaxed_positions_of_atoms_that_moved_over_0.15_angstrom": {"Al12": [4.47, 10.86, 8.92], "Al13": [4.48, 2.55, 10.57], "La25": [8.06, 5.42, 7.65], "O44": [5.27, 9.42, 9.38], "O52": [6.13, 2.9, 10.43], "O54": [12.27, 10.63, 10.12], "O61": [11.31, 5.45, 0.88], "O62": [9.64, 4.62, 9.09], "O71": [3.63, 6.33, 4.23], "O89": [4.31, 0.76, 10.75], "O96": [4.19, 9.0, 6.7], "H106": [7.65, 3.45, 8.52]}}]}